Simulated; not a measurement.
{"material": "amorphous SiO₂/largely crystalline HfO₂ with an oxide layer of 75% La and 25% Tl", "family": "dipole layers between amorphous silica and largely crystalline hafnia", "design": {"dopant": "Tl", "codopant": "La", "share": 75}, "added_cations_1e14_per_cm2": {"La": 5.44, "Tl": 1.81}, "method": "Learned potentials made this structure. NEP89 quenched the two films, and PET-MAD relaxed them, and then, with every mass set to 25 u, melted the middle of the stack at 5000 K, held it at 3200 K for 4.5 ps, cooled it to 1400 K in 9 ps and then to 100 K, and relaxed it. r²SCAN at 500 eV (PAW, Γ point, dipole correction) then relaxed it for up to 12 steps, towards 0.12 eV/Å. Atoms tagged 0 stayed where the potentials put them, and those tagged 2 moved as one body. The undoped stacks' and crystalline oxides' values were calculated beforehand in the DFT code, with the same PAW files. A threshold shift is the vacuum step of a blank, which is the same stack with a layer of HfO₂, less this stack's.", "check_against_measurements": "This method missed its check: for six elements, differences between mean shifts were 0.32 V off, where 0.25 was allowed and predicting no change gives 0.44. That supports a large change's direction, and not its size. The other quantities are unchecked. No measured shift was compared for Tl.", "limits": "There is no silicon channel, gate metal or fixed charge, and the layer was put at the interface by hand. The potentials have no explicit long-range electrostatics. PET-MAD's energies favour large dipoles more than r²SCAN's do, so it probably exaggerates differences between layers. The slab's free faces can set its gap. The melt's height is fixed by an assumed volume for each oxide, which the added thickness mostly repeats.", "note": "This is one small glass. Its step scatters from glass to glass by 0.6 to 1.2 V, depending on the layer, so only the mean of many is a prediction. A state's shares are as the DFT code divides it among the atoms, and another division would give other shares.", "zero_of_the_shifts": "The blank only adds HfO₂ to HfO₂, which should shift nothing, yet its vacuum step lies 0.26 ± 0.05 V from that of the stack with no layer, for an unknown cause. So the zero of these shifts is unsure by about that much, and those from the blank were mostly more negative than the measured ones.", "threshold_shift_of_all_cells_V": {"mean": -0.825, "standard_error": 0.069, "cells": 127, "mean_from_the_stack_with_no_layer": -0.556}, "r2SCAN": {"vacuum_step_hafnia_less_silica_eV": -0.562, "slab_gap_eV": 3.669, "highest_filled_state_shares": {"O": 0.75, "Si": 0.0, "Hf": 0.04, "Tl": 0.19, "La": 0.01}, "lowest_empty_state_shares": {"O": 0.36, "Si": 0.02, "Hf": 0.05, "Tl": 0.43, "La": 0.14}, "threshold_shift_V": -1.824, "largest_force_left_eV_per_angstrom": 0.494, "dopants": {"La": {"effective_coordination_number": 4.98, "oxygen_bond_angstrom": 2.418, "share_of_its_oxygens_on_Si": 0.33, "share_of_its_oxygens_on_Hf": 0.73}, "Tl": {"effective_coordination_number": 3.52, "oxygen_bond_angstrom": 2.675, "share_of_its_oxygens_on_Si": 0.33, "share_of_its_oxygens_on_Hf": 0.89}}, "Si_O_Si_bridges": 43, "oxygens_on_one_Si": 11, "O_O_bonds": 0}, "structure_from_the_learned_potentials": {"cell_angstrom": [10.5, 10.5, 30.0], "elements": "O Si Si Si O O O Si O O O Si Si O Si O Si Si Si O Si O O Si O O O Si Si O O O O O Si O O Si O O Si O O O O Si O O Si O O O O Si O Si O O O Si Si O O Si O O O O O O O O Hf O O Hf O O O O Hf O O Hf Hf O Hf O O O Hf O Hf O O O O O Hf O Hf O O O Hf O O Hf O O Hf Hf O O Hf O O O O Hf Hf O O O O Hf O Hf O O Hf O O O Hf O O O Hf O Hf O O Hf Tl O O La La La O O Tl La La O La O O O O O", "tags": "111000111110010001101110010110011100010110000011001010110000011100100001212122111212211222111112212121112212111121222211221111222212112222221121111111111111111111", "positions_angstrom": [[5.737, 3.349, 11.68], [5.286, 4.735, 10.969], [6.548, 7.112, 9.474], [1.159, 3.825, 6.248], [6.919, 7.622, 6.263], [6.469, 1.469, 6.485], [10.312, 4.192, 10.208], [9.758, 3.365, 11.492], [6.345, 8.008, 10.815], [7.587, 10.399, 11.212], [4.789, 5.748, 12.128], [8.874, 3.632, 6.573], [10.361, 4.846, 8.748], [6.263, 8.998, 13.114], [3.841, 4.795, 6.051], [1.033, 4.197, 7.834], [7.846, 0.888, 7.162], [8.459, 0.871, 10.259], [3.421, 10.361, 10.491], [4.77, 3.497, 5.652], [1.028, 7.684, 16.04], [10.036, 0.49, 10.512], [0.648, 2.716, 12.222], [8.081, 8.376, 7.147], [1.217, 0.791, 8.484], [9.256, 4.397, 12.638], [1.856, 8.238, 7.665], [4.626, 9.126, 13.297], [0.775, 10.324, 9.691], [8.982, 2.022, 6.866], [10.392, 9.069, 9.117], [6.562, 5.583, 10.299], [1.876, 9.366, 10.479], [8.221, 4.355, 16.572], [2.26, 1.358, 7.382], [3.602, 4.779, 7.65], [3.718, 9.927, 8.875], [7.274, 8.947, 11.833], [2.317, 4.683, 5.459], [8.564, 2.383, 10.918], [4.892, 1.938, 11.97], [7.567, 8.204, 8.706], [1.594, 2.268, 6.233], [10.159, 4.002, 5.621], [4.715, 6.122, 5.73], [6.066, 3.047, 6.535], [5.599, 1.286, 13.227], [3.878, 9.506, 11.884], [0.318, 7.854, 8.141], [0.245, 6.421, 8.914], [2.214, 1.12, 10.718], [8.157, 9.908, 6.606], [3.326, 2.175, 12.709], [4.162, 3.597, 8.593], [1.29, 0.212, 13.024], [3.546, 6.227, 13.147], [7.372, 3.883, 6.011], [3.384, 2.216, 8.194], [7.768, 0.681, 8.748], [3.17, 9.232, 7.498], [5.41, 7.195, 6.74], [4.057, 4.241, 10.055], [0.038, 7.189, 17.291], [1.815, 1.514, 12.254], [5.585, 6.609, 8.254], [2.811, 0.039, 6.605], [4.211, 10.0, 14.585], [9.612, 7.793, 7.02], [8.996, 4.578, 7.896], [4.389, 8.449, 6.808], [5.712, 3.369, 8.107], [2.086, 6.502, 12.466], [4.199, 0.04, 24.112], [4.112, 1.814, 20.078], [5.672, 0.041, 22.727], [2.887, 0.042, 20.318], [2.907, 8.798, 24.485], [8.192, 7.039, 22.533], [8.946, 8.73, 19.608], [0.884, 4.754, 16.392], [1.895, 0.6, 16.589], [8.195, 3.54, 22.534], [9.989, 3.76, 18.804], [4.2, 3.541, 24.115], [6.784, 5.293, 23.019], [1.223, 9.31, 16.033], [9.68, 5.2, 17.495], [5.667, 7.042, 22.725], [0.1, 1.79, 24.535], [0.1, 8.792, 24.538], [4.292, 1.544, 14.817], [6.935, 5.481, 20.876], [6.157, 4.444, 16.445], [4.112, 0.923, 16.878], [2.542, 6.691, 18.832], [2.946, 0.042, 22.527], [5.347, 8.789, 24.54], [6.813, 8.879, 20.958], [9.451, 3.54, 24.116], [1.929, 8.772, 20.837], [1.533, 5.295, 23.013], [1.63, 1.838, 20.825], [6.214, 3.056, 18.142], [1.799, 0.395, 18.648], [1.537, 1.793, 23.012], [0.416, 7.044, 22.722], [8.899, 6.038, 19.169], [6.787, 1.791, 23.02], [5.099, 7.374, 19.693], [6.841, 1.637, 20.846], [5.304, 1.261, 18.529], [7.202, 7.216, 19.854], [5.671, 3.542, 22.728], [2.357, 1.92, 15.172], [1.536, 8.793, 23.011], [0.42, 0.042, 22.722], [0.098, 5.292, 24.538], [5.345, 5.292, 24.541], [2.239, 3.574, 18.58], [3.02, 3.5, 20.449], [9.449, 7.041, 24.115], [8.198, 0.035, 22.535], [5.521, 2.968, 15.413], [9.412, 1.289, 19.842], [6.598, 5.718, 14.905], [7.934, 10.475, 20.304], [2.944, 3.543, 22.531], [9.454, 0.039, 24.114], [8.158, 5.293, 24.489], [8.16, 1.793, 24.49], [2.623, 5.272, 17.416], [2.904, 5.297, 24.484], [1.785, 5.309, 20.927], [4.302, 9.903, 19.132], [6.785, 8.791, 23.018], [2.94, 7.05, 22.529], [0.419, 3.543, 22.723], [2.908, 1.794, 24.484], [4.196, 7.043, 24.113], [5.348, 1.791, 24.541], [3.554, 6.585, 20.593], [6.955, 0.153, 18.503], [8.158, 8.79, 24.491], [0.489, 2.042, 19.01], [8.462, 1.734, 16.03], [4.678, 1.043, 10.647], [4.138, 7.62, 13.719], [7.816, 3.585, 20.029], [4.683, 8.042, 17.579], [1.06, 4.748, 14.055], [2.492, 7.023, 16.273], [8.589, 8.111, 12.299], [8.412, 8.979, 16.959], [0.236, 7.387, 19.885], [7.451, 5.981, 13.057], [0.241, 1.588, 17.034], [0.761, 8.526, 12.561], [4.557, 5.428, 17.166], [4.39, 4.86, 20.384], [0.39, 7.18, 14.611], [6.844, 7.424, 17.85], [3.261, 5.055, 14.213]]}, "structure_after_r2SCAN": {"cell_angstrom": [10.5, 10.5, 30.0], "elements": "O Si Si Si O O O Si O O O Si Si O Si O Si Si Si O Si O O Si O O O Si Si O O O O O Si O O Si O O Si O O O O Si O O Si O O O O Si O Si O O O Si Si O O Si O O O O O O O O Hf O O Hf O O O O Hf O O Hf Hf O Hf O O O Hf O Hf O O O O O Hf O Hf O O O Hf O O Hf O O Hf Hf O O Hf O O O O Hf Hf O O O O Hf O Hf O O Hf O O O Hf O O O Hf O Hf O O Hf Tl O O La La La O O Tl La La O La O O O O O", "tags": "111000111110010001101110010110011100010110000011001010110000011100100001212122111212211222111112212121112212111121222211221111222212112222221121111111111111111111", "positions_angstrom": [[5.656, 3.529, 11.724], [5.096, 4.921, 11.08], [6.426, 7.242, 9.497], [1.159, 3.825, 6.248], [6.919, 7.622, 6.263], [6.469, 1.469, 6.485], [10.288, 4.232, 10.212], [9.684, 3.393, 11.447], [6.004, 8.367, 10.583], [7.479, 10.535, 11.256], [4.223, 5.794, 12.102], [8.874, 3.632, 6.573], [10.361, 4.846, 8.748], [6.137, 9.038, 13.064], [3.841, 4.795, 6.051], [1.033, 4.197, 7.834], [7.846, 0.888, 7.162], [8.417, 0.884, 10.255], [3.416, 10.459, 10.444], [4.77, 3.497, 5.652], [0.267, 8.268, 15.65], [9.985, 0.462, 10.512], [0.547, 2.679, 12.121], [8.081, 8.376, 7.147], [1.217, 0.791, 8.484], [9.211, 4.379, 12.643], [1.856, 8.238, 7.665], [4.512, 9.269, 13.287], [0.764, 10.343, 9.689], [8.982, 2.022, 6.866], [10.392, 9.069, 9.117], [6.352, 5.852, 10.49], [1.887, 9.403, 10.454], [7.633, 5.198, 15.877], [2.26, 1.358, 7.382], [3.602, 4.779, 7.65], [3.718, 9.927, 8.875], [7.026, 9.043, 11.683], [2.317, 4.683, 5.459], [8.517, 2.413, 10.864], [4.877, 2.081, 11.87], [7.567, 8.204, 8.706], [1.594, 2.268, 6.233], [10.159, 4.002, 5.621], [4.715, 6.122, 5.73], [6.066, 3.047, 6.535], [5.527, 1.412, 13.168], [3.877, 9.751, 11.875], [0.318, 7.854, 8.141], [0.245, 6.421, 8.914], [2.16, 1.16, 10.656], [8.157, 9.908, 6.606], [3.283, 2.302, 12.548], [4.162, 3.597, 8.593], [1.318, 0.265, 13.0], [3.248, 6.382, 13.289], [7.372, 3.883, 6.011], [3.384, 2.216, 8.194], [7.768, 0.681, 8.748], [3.17, 9.232, 7.498], [5.41, 7.195, 6.74], [4.028, 4.267, 10.034], [-0.604, 7.775, 16.95], [1.776, 1.558, 12.19], [5.585, 6.609, 8.254], [2.811, 0.039, 6.605], [4.203, 10.185, 14.599], [9.612, 7.793, 7.02], [8.996, 4.578, 7.896], [4.389, 8.449, 6.808], [5.712, 3.369, 8.107], [1.719, 6.518, 12.688], [3.444, 0.739, 23.563], [3.355, 2.55, 19.654], [4.916, 0.74, 22.178], [2.177, 0.763, 19.833], [2.152, 9.497, 23.935], [7.437, 7.738, 21.984], [8.297, 9.357, 19.155], [0.274, 5.38, 15.94], [1.276, 1.128, 16.111], [7.44, 4.239, 21.985], [9.314, 4.354, 18.267], [3.444, 4.24, 23.566], [6.028, 5.992, 22.47], [0.475, 9.882, 15.657], [9.079, 5.818, 17.006], [4.912, 7.741, 22.176], [-0.655, 2.489, 23.986], [-0.655, 9.491, 23.988], [4.018, 1.8, 14.633], [6.222, 6.15, 20.348], [5.523, 5.037, 15.939], [3.524, 1.425, 16.574], [1.97, 7.398, 18.257], [2.191, 0.741, 21.977], [4.592, 9.488, 23.991], [6.118, 9.549, 20.426], [8.696, 4.239, 23.566], [1.195, 9.471, 20.301], [0.778, 5.994, 22.464], [0.853, 2.571, 20.241], [5.627, 3.748, 17.724], [1.133, 1.004, 18.109], [0.782, 2.492, 22.463], [-0.34, 7.743, 22.173], [8.183, 6.615, 18.65], [6.032, 2.49, 22.471], [4.488, 8.039, 19.173], [6.057, 2.256, 20.171], [4.785, 1.98, 18.322], [6.553, 7.878, 19.33], [4.916, 4.241, 22.179], [2.02, 2.389, 14.668], [0.78, 9.492, 22.461], [-0.335, 0.741, 22.172], [-0.657, 5.991, 23.988], [4.59, 5.991, 23.992], [1.645, 4.312, 17.969], [2.24, 4.246, 19.888], [8.694, 7.74, 23.566], [7.442, 0.734, 21.985], [5.202, 3.299, 15.054], [8.742, 1.875, 19.205], [5.897, 6.17, 14.349], [7.297, 11.081, 19.777], [2.189, 4.242, 21.982], [8.699, 0.738, 23.565], [7.403, 5.992, 23.939], [7.405, 2.492, 23.94], [2.166, 5.992, 16.821], [2.149, 5.996, 23.935], [1.016, 6.033, 20.36], [3.692, 10.605, 18.843], [6.03, 9.49, 22.469], [2.185, 7.75, 21.98], [-0.336, 4.242, 22.173], [2.153, 2.493, 23.934], [3.441, 7.742, 23.564], [4.593, 2.49, 23.992], [2.912, 7.33, 20.045], [6.281, 0.697, 18.001], [7.403, 9.49, 23.942], [-0.202, 2.645, 18.376], [7.636, 2.372, 14.468], [4.655, 1.196, 10.544], [3.786, 7.87, 13.649], [7.211, 4.29, 19.534], [4.121, 8.924, 17.083], [0.936, 4.395, 14.01], [1.77, 7.666, 15.673], [8.334, 8.125, 11.947], [7.811, 9.847, 16.53], [-0.396, 7.972, 19.418], [7.841, 6.407, 13.534], [-0.262, 2.288, 16.346], [0.582, 8.613, 12.384], [4.116, 6.174, 16.791], [3.645, 5.574, 19.964], [-0.611, 7.786, 14.334], [6.248, 8.233, 17.313], [3.038, 5.339, 14.548]]}, "run_times": ["melt and quench of 2 cells with the learned potential PET-MAD, 64 runs (162 atoms): 4,202 to 8,250 s each on 4 vCPUs (AMD EPYC).", "r²SCAN relaxation, 127 runs (162 atoms): 141 to 1,299 s each on 16 vCPUs (AMD EPYC, Intel Xeon).", "HSE06 single point, 4 runs (162 atoms): 503 to 770 s each on 16 vCPUs (AMD EPYC, Intel Xeon)."]}